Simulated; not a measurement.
{"formula": "PaZrI6", "space_group": "P-31m", "property": "magnetic ordering temperature, exchange couplings and magnons", "method": {"name": "r²SCAN+rVV10 fit to collinear orders' energies, with a classical Monte Carlo", "program": "The DFT code and UppASD 6.0.2", "known_error": "Our tests had too few crystals with such spins to give its error."}, "notes": ["The couplings are from the energies of collinear orders, with the relaxed crystal held. 10 runs were made, in cells of up to 32 atoms. The k-meshes have 16 to 36 points.", "The Curie–Weiss temperature is much rougher than an ordering temperature, and can have the wrong sign where couplings compete.", "With the same couplings, quantum spins S would have mean-field and Curie–Weiss temperatures (S + 1)/S times as large as these classical ones.", "The remaining notes are on the crystal's structure and ground state.", "Few compounds of Pa have been made, so a missing competing phase is likelier than usual.", "A partly filled 5f shell has several states in r²SCAN, and a calculation can end in one that is up to 0.1 eV per atom above the lowest, with another gap and another ranking of the magnetic orders.", "r²SCAN puts the filled 5f levels of protactinium too high and the empty ones too low, so the real gap may be much wider than r²SCAN's, as it was by 1.5 to 2 eV in our tests of three dioxides.", "With spin–orbit coupling a gap in r²SCAN+rVV10 is usually too narrow, so it needn't be nearer the real one than the gap without.", "r²SCAN+rVV10 can choose the wrong magnetic order, or give one to a crystal that really has none."], "caution": "Some of these results are doubtful; see the notes after them.", "values": {"neel_temperature_K": null}, "structure": {"cell": {"a": 7.405, "c": 6.937}, "sites": [["Pa", "1a", 0, 0, 0], ["Zr", "1b", 0, 0, 0.5], ["I", "6k", 0.3313, 0, 0.2668]], "relaxed_in": "r²SCAN+rVV10", "starting_structure": "a calculated one from the Alexandria database"}, "ground_state": {"method": "r²SCAN+rVV10", "program": "dft", "energy_above_hull_meV_per_atom": 0, "magnetic_order": "antiferromagnetic"}, "notes_on_the_results": {"notes": ["Those differ slightly, which adds to the error of any difference between the runs, and can by itself fail a check.", "The fit is too poor for any of the figures below to be given as a value. Such a misfit comes from couplings of more than two spins, from orbitals that are filled differently in different orders, or from longer couplings than could be fitted.", "They are fitted to E = −Σ J e·e over pairs of unit vectors, so a positive J favours parallel spins. There are 2 couplings, out to 7.4 Å, which take in those of longer bonds. Of the couplings, 1 is too small to tell from none, and taken as none. The fit misses the energies by 32 meV per spin, where those energies span 69 meV per spin. The spins are Pa 1.0 μB, as their shares of the net moment when all are parallel. Spin–orbit coupling is left out, and the functional describes the f moments of Pa badly, so what follows may be far from the truth.", "The chief couplings in meV, each with the first atom's number of such neighbours and how their spins lie: Pa–Pa +2.87 (2 at 6.94 Å, opposed).", "All of one atom's couplings add up to: Pa −5.73 meV. In such a sum each counts as positive where it favours this order. In the model, parallel spins lie 5.7 meV per spin below this order, with the structure held.", "Cooled in UppASD, the model ends in a spiral or canted state, 5.7 meV per spin below this order. In that state the Pa–Pa pairs at 6.94 Å that are opposed in this order have a mean cosine of +1.00. The gain is under twice what the fit misses its own energies by, so it doesn't show which state is really lower.", "In a classical Monte Carlo (UppASD) it is disordered even at a twenty-fifth of the 22 K of mean field, so no ordering temperature or magnons are given. Its couplings of over a twentieth of the strongest join the spins only into chains. The Curie–Weiss temperature is +22 K for these classical spins.", "The remaining notes are on the crystal's structure and ground state.", "The crystal's relaxation began in space group C2/m with 8 atoms in the primitive cell, and ended within 0.03 Å of the higher symmetry of space group P-31m.", "The ground state's moments on protactinium are the spins alone, without the orbital moments that spin–orbit coupling brings. The real moments on protactinium, and their order, may be quite different, or they may vanish."]}, "run_times": {"this_property": ["r²SCAN+rVV10 single point, 9 runs (spin-polarised): from 33 s (16 atoms, 36 k-points) to 2.4 min (32 atoms, 18 k-points) on 16 vCPUs (Intel Xeon), summing to 9.6 min.", "r²SCAN+rVV10 single point (16 atoms, 32 k-points, spin-polarised): 1.8 min on 16 vCPUs (Intel Xeon).", "UppASD, classical Heisenberg Monte Carlo temperature scan with the model's ground state (2 spins and 2 couplings per cell, supercells of some thousands of spins): 23 s on 16 vCPUs (AMD EPYC).", "Together these used 3.1 vCPU-hours."]}}